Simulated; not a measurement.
{"formula": "HfZr2Ir2PdAl3", "space_group": "Amm2", "property": "orbital make-up of the electronic states", "method": {"name": "r²SCAN, with Löwdin's projections of the states", "program": "our DFT code", "known_error": "In our tests on 61 crystals, our DFT code and VASP agreed within 0.05 eV on a centre and 1 point on a share nine times in ten, but another choice of orbitals often changes a share by 10 to 60% of itself, and typically moves a centre by 0.1 eV, or by 0.3 for an early metal's d and 0.7 for a metal's p."}, "notes": ["Our DFT code projects the states on free atoms' orbitals, made orthogonal by Löwdin's method, and our own script averages over energy, so counts and shares are approximate.", "A shell's centre is the mean energy of the middle 80% of its filled states, over all its element's atoms, and its marks are the means around their 10% and 90% points. Its count includes its share of the bonds, so a formally empty shell has one too.", "Energies are from the Fermi level, and states are counted down to −12 eV, or −17 for Hf 5d, Zr 4d and Al 3p. A shell may have gaps between its marks, so its centre is a mean and needn't be a level. Weight in a distant band can pull a mark far out, and the centre too.", "Densities of states are of both spins, and are converged to about 5%, except beside narrow peaks and in dips. Those at the Fermi level are averaged over about 0.1 eV, so beside a steep edge they take in its tail.", "The rest of the states lies in shells that aren't named, such as most elements' outer s, or in no orbital, as between the atoms. Most metals' empty p shells aren't projected on, so their neighbours' counts and shares take in part of that weight.", "These states are calculated without spin–orbit coupling, which would split Hf 5d and Ir 5d."], "structure": {"cell": {"a": 3.458, "b": 12.462, "c": 7.223}, "sites": [["Hf", "2a", 0, 0, 0], ["Zr", "4d", 0, 0.2036, 0.3889], ["Ir", "4e", 0.5, 0.1655, 0.0921], ["Pd", "2a", 0, 0, 0.5944], ["Al", "2b", 0.5, 0, 0.3318], ["Al", "4e", 0.5, 0.1301, 0.7241]], "relaxed_in": "r²SCAN", "starting_structure": "a calculated one from the Open Quantum Materials Database"}, "values": {"filled_shells": {"Hf 5d": {"electrons_per_atom": 3.0, "centre_eV": -2.92, "lower_mark_eV": -5.7, "upper_mark_eV": -0.6}, "Zr 4d": {"electrons_per_atom": 3.0, "centre_eV": -2.74, "lower_mark_eV": -5.5, "upper_mark_eV": -0.5}, "Ir 5d": {"electrons_per_atom": 8.0, "centre_eV": -3.29, "lower_mark_eV": -4.7, "upper_mark_eV": -1.6}, "Pd 4d": {"electrons_per_atom": 9.3, "centre_eV": -4.3, "lower_mark_eV": -5.6, "upper_mark_eV": -2.8}, "Al 3p": {"electrons_per_atom": 2.3, "centre_eV": -3.15, "lower_mark_eV": -6.4, "upper_mark_eV": -0.5}}, "states_at_the_fermi_level_per_eV_per_atom": 0.42, "mean_states_per_eV_per_atom_in_ranges_from_the_fermi_level": {"−1.5 to 0 eV": 0.56, "−0.3 to 0 eV": 0.38, "0 to 0.3 eV": 0.41, "0 to 1.5 eV": 0.51}, "shares_at_the_fermi_level_percent": {"Zr 4d": 27, "Al 3p": 25, "Ir 5d": 22, "Hf 5d": 12, "Pd 4d": 3, "the rest": 11}, "states_at_the_fermi_level_per_eV_per_atom_of_its_element": {"Hf 5d": 0.43, "Zr 4d": 0.51, "Ir 5d": 0.41, "Pd 4d": 0.12, "Al 3p": 0.31}}, "ground_state": {"method": "r²SCAN", "program": "our DFT code", "energy_above_hull_meV_per_atom": 12, "magnetic_order": "none"}, "notes_on_the_results": {"notes": ["Within 1.5 eV of the Fermi level the density of states, per eV and atom and averaged over about 0.1 eV, is highest (0.95) at the upper end of that range. Within 1.5 eV of the Fermi level it is lowest (0.19) at +0.45 eV."]}, "run_times": {"this_property": ["Our DFT code, r²SCAN single point with density of states (9 atoms, 360 k-points, 2,299-point k-mesh for the density of states): 41 s on 16 vCPUs (AMD EPYC)."]}}